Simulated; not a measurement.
{"formula": "ZrMo2", "space_group": "Fd-3m", "property": "relaxed structure and ground state", "method": {"name": "PBEsol", "program": "dft", "in_general": "The crystal is relaxed with density functional theory in a plane-wave PAW code, using PBEsol, a GGA functional, with spin. DFT starts from a learned potential's guess (PET-MAD or PET-OMat) where that lies near the starting structure, and from the starting structure too where the guess goes far. A few collinear magnetic orders are tried wherever a moment survives, and the relaxation keeps the starting symmetry unless such an order lowers it. All this is at 0 K, for perfectly ordered crystals, without zero-point energy, spin–orbit coupling, a Hubbard U or long-range dispersion forces."}, "structure": {"origin_choice": 2, "cell": {"a": 7.534}, "sites": [["Zr", "8a", 0.125, 0.125, 0.125], ["Mo", "16d", 0.5, 0.5, 0.5]], "relaxed_in": "PBEsol", "starting_structure": "a measured one from the Crystallography Open Database", "before_relaxation": {"space_group": "Fd-3m", "origin_choice": 2, "cell": {"a": 7.587}, "sites": [["Zr", "8a", 0.125, 0.125, 0.125], ["Mo", "16d", 0.5, 0.5, 0.5]]}}, "values": {"volume_Å3_per_atom": 17.82, "density_g_per_cm3": 8.8, "formation_energy_eV_per_atom": -0.129, "band_gap_eV": 0.0, "magnetic_order": "none"}, "measured": ["Measured at an unlisted temperature: a = 7.587 Å (Rapp, Journal of the Less-Common Metals 21, 27, 1970; COD 1522745). The relaxed volume is 2.1% smaller."], "notes_on_the_results": {"notes": ["Relaxed ZrMo₂: space group Fd-3m, 6 atoms in the primitive cell, 17.82 Å³ per atom, 8.80 g/cm³", "Neighbours: Zr has 12 Mo at 3.12 Å and 4 Zr at 3.26 Å. Mo has 6 Mo at 2.66 Å and 6 Zr at 3.12 Å [icosahedron].", "Formation energy: −0.129 eV per atom, from hcp Zr (space group P6_3/mmc) and bcc Mo (space group Im-3m).", "Magnetism: no moments. No lower state came from starting with parallel spins.", "Band gap (PBEsol): none, so it is a metal. The density of states at the Fermi level, averaged over about 0.1 eV, is 0.53 per eV per atom."]}, "run_times": {"this_calculation": ["PBEsol single point, 5 runs (6 atoms): from 1 s (7×7×7 k-mesh, light settings) to 4 s (7×7×7 k-mesh, spin-polarised, light settings) on 4 vCPUs, summing to 12 s.", "PBEsol relaxation (6 atoms, 7×7×7 k-mesh, 5 steps): 7 s on 4 vCPUs (AMD EPYC).", "PBEsol single point with band energies (6 atoms, 432 k-points, bands at 83 k-points): 4 s on 4 vCPUs (AMD EPYC).", "Together these used 92 vCPU-seconds."]}}